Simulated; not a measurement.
{"formula": "LaIrPF", "space_group": "P4/nmm", "property": "relaxed structure and formation energy", "method": {"name": "r²SCAN", "program": "dft", "known_error": "On compounds other than oxides and halides in our tests, it missed measured formation enthalpies by 0.06 eV per atom and volumes by 1.6% on average. Its competing phases and elements may have used any of our builds. Put on one zero, their energies agreed within 0.13 meV per atom in nine of ten, but about one magnetic run in fifty ended in another state."}, "notes": ["A learned potential took the relaxation's first steps, and DFT finished it. No distortion of lower symmetry was looked for, except any that an order of spins or orbitals brings, so the crystal may be unstable against one.", "The values with spin–orbit coupling rest on a further run, with no atom moved. All the others leave it out.", "The hull is built from a list of measured and predicted phases of these elements, in the same method. Most of those were relaxed by a learned potential and then loosely by DFT, which in a few left the potential's cell as it was.", "In our tests the cohesive energies of 22 transition metals missed by 0.4 eV per atom on average, and a compound carries its elements' errors in proportion.", "The formation energy is relative to double hcp La, fcc Ir, black P (measured enthalpies usually start from red P or else from white P, which lies higher) and F₂ molecules.", "Our list of phases has no other structure of this formula, so none was compared."], "caution": "Some of these results are doubtful; see the notes after them.", "structure": {"origin_choice": 2, "cell": {"a": 3.949, "c": 8.708}, "sites": [["La", "2c", 0.25, 0.25, 0.3098], ["Ir", "2a", 0.75, 0.25, 0], ["P", "2c", 0.25, 0.25, 0.8458], ["F", "2b", 0.75, 0.25, 0.5]], "relaxed_in": "r²SCAN", "before_relaxation": {"source": "a calculated one from the Alexandria database", "space_group": "P4/nmm", "origin_choice": 2, "cell": {"a": 3.971, "c": 8.72}, "sites": [["La", "2c", 0.25, 0.25, 0.309], ["Ir", "2a", 0.75, 0.25, 0], ["P", "2c", 0.25, 0.25, 0.8438], ["F", "2b", 0.75, 0.25, 0.5]]}}, "values": {"formation_energy_eV_per_atom": -2.294, "energy_above_hull_meV_per_atom": 32, "cohesive_energy_eV_per_atom": 6.12, "band_gap_eV": 0.0, "states_at_fermi_level_per_eV_per_atom": 0.08, "unenhanced_sommerfeld_coefficient_mJ_per_K2_per_mol_of_atoms": 0.2, "density_g_per_cm3": 9.32, "volume_Å3_per_atom": 16.98, "magnetic_order": "none", "formation_energy_with_spin_orbit_eV_per_atom": -2.285, "band_gap_with_spin_orbit_eV": 0.0, "states_at_fermi_level_with_spin_orbit_per_eV_per_atom": 0.08, "dimensions_of_bonding": 3, "is_polar": false, "nearest_neighbours_Å": {"Ir–P": 2.39, "La–F": 2.58}, "neighbours": {"La": "4 F at 2.58 Å, 4 P at 3.10 Å and 4 Ir at 3.34 Å", "Ir": "4 P at 2.39 Å, 4 Ir at 2.79 Å and 4 La at 3.34 Å [IrP₄ tetrahedron]", "P": "4 Ir at 2.39 Å and 4 La at 3.10 Å", "F": "4 La at 2.58 Å"}, "shortest_distances_of_other_pairs_Å": {"La–La": 3.95}, "lowest_mixture_of_other_formulas": [{"formula": "La4Ir8P7", "space_group": "P2_1/m", "share_of_atoms": 0.528, "formation_energy_eV_per_atom": -1.154, "structure_is_by_analogy": true}, {"formula": "LaF3", "space_group": "P-3c1", "share_of_atoms": 0.333, "formation_energy_eV_per_atom": -4.508, "structure_is_from": "the Materials Project"}, {"formula": "LaIrP", "space_group": "P2_13", "share_of_atoms": 0.083, "formation_energy_eV_per_atom": -1.361, "structure_is_from": "Alexandria"}, {"formula": "LaP", "space_group": "Fm-3m", "share_of_atoms": 0.056, "formation_energy_eV_per_atom": -1.823, "structure_is_from": "the Materials Project"}], "energy_above_that_mixture_meV_per_atom": 32}, "notes_on_the_results": {"notes": ["The states at the Fermi level are averaged over about 0.1 eV. Its bands overlap so little that this average may be what gives it most of them, so they and the Sommerfeld coefficient are only rough.", "Through its 4 P and 4 F, La shares faces with 4 La, edges with 4 La and 4 Ir, and corners with 4 La and 8 Ir. Through its 4 P, Ir shares edges with 4 La and 4 Ir, and corners with 8 La and 4 Ir (Ir–P–Ir 112°).", "No lower state came from starting with parallel spins.", "It has no gap, as the valence and conduction bands overlap, by at least 0.12 eV.", "With spin–orbit coupling it has no gap, as the valence and conduction bands overlap by at least 0.09 eV. Without it there is none, as they overlap by at least 0.12 eV. The two overlaps come from different k-points, so a change in them needn't all be the coupling's.", "Its bands, in r²SCAN, touch or overlap only slightly, and that functional can close a real gap."]}, "run_times": {"relaxation_and_ground_state": ["The learned potential PET-MAD, first guess at the structure, which DFT may not use (8 atoms): 12 s on 4 vCPUs (AMD EPYC).", "r²SCAN single point, 5 runs (8 atoms): from 7 s (256 k-points, light settings) to 18 s (648 k-points) on 4 vCPUs, summing to 59 s.", "r²SCAN relaxation (8 atoms, 294 k-points, 7 steps): 18 s on 4 vCPUs (Intel Xeon).", "r²SCAN single point with band energies, 2 runs (8 atoms, 294 k-points): 11 s (bands at 10 k-points) and 17 s (bands at 160 k-points) on 4 vCPUs (AMD EPYC).", "r²SCAN single point with band energies (8 atoms, 294 k-points, bands at 487 k-points): 14 s on 16 vCPUs (AMD EPYC).", "r²SCAN single point with density of states (8 atoms, 128 k-points, 1,024-point k-mesh for the density of states): 19 s on 4 vCPUs (Intel Xeon).", "r²SCAN+SOC single point with density of states (8 atoms, 128 k-points, 1,024-point k-mesh for the density of states): 12 s on 16 vCPUs (AMD EPYC).", "r²SCAN+SOC single point with band energies (8 atoms, 128 k-points, bands at 13 k-points): 17 s on 4 vCPUs (AMD EPYC).", "Together these used 17 vCPU-minutes."]}}